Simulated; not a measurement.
{"formula": "CuPtSe4", "space_group": "P2/m", "property": "plasma frequency and Fermi velocity", "method": {"name": "r²SCAN", "program": "The DFT code and BoltzTraP2 26.3.1", "known_error": "In our tests on 28 metals, its plasma frequencies missed the measured ones by 13% in the median and were mostly too high, most of all in the magnets Fe and FeSn, at 1.7 and 2.6 times the measured."}, "notes": ["BoltzTraP2 interpolated the bands from 1162 irreducible k-points. The sums over the Fermi surface are at 300 K, without spin–orbit coupling. The plasma frequency is Drude's, unscreened. All electrons are taken to have one mean free path λ, which isn't calculated. Correlations that make electrons heavier are left out."], "values": {"plasma_frequency_eV": 3.17, "rms_fermi_velocity_1e5_m_per_s": 4.3, "resistivity_times_mean_free_path_1e-16_ohm_m2": 22.8, "lowest_plasma_frequency_eV": 2.27, "highest_plasma_frequency_eV": 3.69, "resistivity_times_mean_free_path_along_best_axis_1e-16_ohm_m2": 17.7, "resistivity_times_mean_free_path_along_worst_axis_1e-16_ohm_m2": 39.8}, "structure": {"cell": {"a": 4.88, "b": 3.672, "c": 6.978, "beta": 92.9}, "sites": [["Cu", "1a", 0, 0, 0], ["Pt", "1f", 0, 0.5, 0.5], ["Se", "2m", 0.302, 0, 0.3815], ["Se", "2n", 0.2149, 0.5, 0.8368]], "relaxed_in": "r²SCAN", "starting_structure": "a calculated one from the Alexandria database"}, "ground_state": {"method": "r²SCAN", "program": "dft", "energy_above_hull_meV_per_atom": 63, "magnetic_order": "none"}, "notes_on_the_results": {"notes": ["The plasma frequency is 3.69 eV along b, 3.37 at 11° from [10−1] and 2.27 at 9° from [101], with a root mean square of 3.17. On their own k-mesh, these sums have 0.43 states per eV and atom at the Fermi level.", "The resistivity times λ is 17.7 × 10⁻¹⁶ Ω m² along b, 20.1 at 12° from [10−1] and 39.8 at 8° from [101], with a harmonic mean of 22.8."]}, "run_times": {"this_property": ["r²SCAN single point with band energies (6 atoms, 360 k-points, bands at 162 k-points): 20 s on 4 vCPUs (AMD EPYC).", "r²SCAN single point with band energies, 4 runs (6 atoms, 360 k-points): from 9 s (bands at 448 k-points) to 16 s (bands at 1,162 k-points) on 16 vCPUs (AMD EPYC), summing to 51 s.", "BoltzTraP2, band interpolation and Boltzmann transport, 3 runs (6 atoms, 4 bands): from 3 s (448 irreducible k-points) to 6 s (1,162 irreducible k-points) on 4 vCPUs (Intel Xeon), summing to 13 s.", "Together these used 16 vCPU-minutes."]}}